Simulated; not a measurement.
{"formula": "Y6Si2SbSe3", "space_group": "C2/m", "property": "optical response and colour of a metal", "method": {"name": "r²SCAN+rVV10", "program": "dft", "known_error": "In our tests on 21 metals, its reflectance near 633 nm missed the measured one by 4 percentage points in the median, but by 19 to 28 in copper, TiN and AuAl₂, and in an earlier test by 38 in VN."}, "notes": ["The spectrum is that of independent particles, without local fields or spin–orbit coupling. The free electrons' damping isn't calculated, but taken as 0.1 eV. The transitions between bands are smeared by 0.1 eV, and their lifetimes, which would smooth peaks and dips, are left out.", "A reflectance is a flat surface's at normal incidence, and the colour is that of its mirror reflection in daylight. They and ε are means over polarisations. The film is free-standing and has that mean ε, and the sunlight is AM1.5G. The sphere is far smaller than the wavelength, and a value for a range is a mean over photon energy.", "The lowest plasmon is taken as the first energy at which ε₁ rises through zero with an ε₂ under 2, or under 5 if that zero is sharp. The strongest peak of energy loss can lie far higher. Over 8 eV ε₁ often grazes zero, so the plasmon can be many eV wide, and another zero could have counted. Its energy hasn't been tested against measurement."], "values": {"unscreened_plasma_energy_of_free_electrons_eV": 3.16, "least_unscreened_plasma_energy_over_polarisations_eV": 2.97, "polarisation_of_plasmon_and_onset": "in the direction in which the crystal conducts best", "lowest_plasmon_eV": 15.64, "interband_onset_eV": 0.64, "reflectance_percent": {"450 nm": 33, "550 nm": 33, "633 nm": 37, "650 nm": 37}, "permittivity_at_633_nm": {"ε1": 5.5, "ε2": 10}, "interband_ε2": {"0.5 eV": 0.68, "0.75 eV": 1.0, "1 eV": 4.1, "1.25 eV": 8.5, "1.5 eV": 11, "2 eV": 9.6, "3 eV": 8.7, "5 eV": 7.6}, "colour_CIELAB": {"L*": 65, "a*": 2, "b*": 1, "C*": 2}, "sunlight_absorbed_by_an_opaque_piece_percent": 63, "daylight_through_a_10_nm_film_percent": 43, "width_of_hyperbolic_range_eV": 0.0, "absorption_of_a_small_sphere_in_water_um2_per_um3": {"400 to 700 nm": 15, "700 to 1350 nm": 5.5}, "mean_interband_ε2_from_800_to_2500_nm": 5.1}, "structure": {"cell": {"a": 18.11, "b": 4.145, "c": 8.327, "beta": 103.09}, "sites": [["Y", "4i", 0.1706, 0, 0.1003], ["Y", "4i", 0.1711, 0, 0.5762], ["Y", "4i", 0.4934, 0, 0.74], ["Si", "4i", 0.3329, 0, 0.665], ["Sb", "2a", 0, 0, 0], ["Se", "2c", 0, 0, 0.5], ["Se", "4i", 0.3357, 0, 0.166]], "relaxed_in": "r²SCAN+rVV10", "starting_structure": "a calculated one from the Alexandria database"}, "ground_state": {"method": "r²SCAN+rVV10", "program": "dft", "energy_above_hull_meV_per_atom": 30, "magnetic_order": "none"}, "notes_on_the_results": {"notes": ["The free electrons' plasma energy is 3.16 eV (3.3 along b, 3.2 at 43° from c and 3.0 at 30° from a). The plasmon is given for light polarised in the direction in which the crystal conducts best. That polarisation's ε₁ first rises through zero at 0.79 eV, but with an ε₂ of 4.8 that is too damped to count as a plasmon. With such a loss a zero counts only if its width is under a fifth of its energy, and this one's width is 0.19 eV, which depends on the assumed damping. The lowest zero that is sharp, or has little loss, is the plasmon at 15.64 eV.", "Up to 8 eV, the mean ε₂ of the transitions between bands has a local peak of 11 at 1.7 eV. For light polarised in the direction in which the crystal conducts best, the ε₂ of the transitions between bands first reaches 1 at 0.64 eV. A clear window, in which it stays under 1 just above the plasmon, is looked for only where the plasmon lies under 5 eV.", "Between 0.5 and 5 eV, a small sphere of it in water absorbs with its most prominent peak at 0.75 eV, where its cross-section for each volume is 21 μm² per μm³ and ε is −4.1 + 2.4i for the polarisation that absorbs most. By 5 eV that cross-section has risen further, to 44. The sphere's plasmon needs ε₁ near −3.5 and a small ε₂.", "From 5.83 eV to 6.97 eV, ε₁ is negative for one polarisation and positive for another, and that is the widest of several such stretches. But to count as hyperbolic it has to be larger in size than ε₂ in both, and no such range is 0.05 eV wide. Within that stretch it comes nearest at 6.46 eV, where ε is −0.95 + 7.1i at 48° from c and 0.91 + 6.9i at 35° from a."]}, "run_times": {"this_property": ["r²SCAN+rVV10 single point with independent-particle optics (12 atoms, 240 k-points, 120-point k-mesh for the optics, 184 bands, k·p interpolation between the k-points): 55 s on 16 vCPUs (AMD EPYC)."]}}